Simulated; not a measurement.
{"formula": "MgZr3Co2", "space_group": "P4/mmm", "property": "magnetocrystalline anisotropy and orbital moments", "method": {"name": "r²SCAN with spin–orbit coupling, in the projected form, by second variation, summed by tetrahedra", "program": "dft", "known_error": "On 20 ferromagnetic metals in our tests, given their measured structures and orders, it had the measured easy direction for 16 and the anisotropy constant within a factor of two for 10, but another order can reverse its sign. r²SCAN has no unique form for spins that can tilt. On 60 random magnets with small cells, in the DFT code but with smearing, older PAW data and coarser k-meshes, the spin–orbit part in its multicollinear form, which we trust less, differed from the projected form's by a median of 21%, and had the other sign for 6. In the projected form, second variation came within 10% of self-consistent runs for 56 of the 58 of those that had both."}, "notes": ["The anisotropy is for 0 K, and includes the dipolar energy. We haven't tested the orbital moments against measurements.", "An element's sites are numbered as they come in the structure.", "The remaining notes are on the crystal's structure and ground state.", "r²SCAN puts the magnetic metals Cr, Fe and Co too low in energy beside many of their compounds, so one that has been made can seem unstable, most of all where that element is among its competing phases.", "r²SCAN can give a metal moments that are too large, or that the real one lacks, and can choose the wrong order."], "structure": {"cell": {"a": 3.214, "c": 10.74}, "sites": [["Mg", "1a", 0, 0, 0], ["Zr", "1d", 0.5, 0.5, 0.5], ["Zr", "2h", 0.5, 0.5, 0.2021], ["Co", "2g", 0, 0, 0.3496]], "relaxed_in": "r²SCAN", "starting_structure": "a calculated one from the Alexandria database"}, "values": {"anisotropy_constant_MJ_per_m3": 0.25, "anisotropy_energy_meV_per_magnetic_atom": 0.088, "easy_axis": "c", "direction_is_clear_of_the_k_point_error": true, "orbital_moments_μB": {"spins along c": {"Zr1": -0.013, "Zr2": -0.012, "Co": 0.055}, "spins along a": {"Zr1": -0.013, "Zr2": -0.001, "Co": 0.055}}}, "ground_state": {"method": "r²SCAN", "program": "dft", "energy_above_hull_meV_per_atom": 48, "magnetic_order": "antiferromagnetic"}, "notes_on_the_results": {"notes": ["In the calculated order, spins are parallel out to 7.19 Å, and opposed in all of the Co–Co pairs at 7.51 Å and in none at 7.88 Å. The real crystal's pattern can be another.", "Spin–orbit coupling is added to the collinear state by second variation. In r²SCAN the spin moments within atomic spheres are Zr1 ±0.26, Zr2 ±0.18, Co ±1.58 μB.", "The easy axis is c. Spins at right angles to it, along a, cost 0.088 meV per magnetic atom more, so K = 0.253 MJ/m³, to within about 0.008 from the k-points and how they are summed.", "In meV per magnetic atom, the energy along a less that along c is made of +0.103 from spin–orbit coupling in second variation with smearing, +0.004 from removing the smearing and −0.020 from the dipolar fields between the atoms (without a sample's shape). Half the change in each element's spin–orbit energy is Mg −0.002, Zr +0.095, Co +0.008. That splits what two elements cause together equally between them, and would add up to the first part if second order were exact.", "Orbital moments are means over a site's atoms, projected on orthogonalised (Löwdin) atomic orbitals, in second variation, and positive where parallel to the atom's spin.", "The dipolar part is summed over the spin density of the run without spin–orbit coupling. It leaves out each atom's field on itself, taking an atom to be all the points that lie nearest to it.", "In its projected form, r²SCAN sees the spin density only along the direction that is being tested, so a tilt of the spins away from that direction has no exchange field.", "The finest k-mesh has 1,296 points. The directions' energies are summed on it by tetrahedra, which have no smearing but converge more slowly with the k-mesh. The density, the spin and orbital moments and the elements' shares have a Gaussian smearing of 0.1 eV. The PAW data and the cutoff, of 561 eV, are the defaults of the DFT code."]}, "run_times": {"this_property": ["r²SCAN single point (12 atoms, 162 k-points, spin-polarised): 40 s on 4 vCPUs (Intel Xeon).", "NumPy and SciPy, dipolar sum over the spin density: 7 s on 4 vCPUs (Intel Xeon).", "r²SCAN single point with force-theorem magnetic anisotropy, continued from the converged state, 2 runs (12 atoms, 162 k-points, spin-polarised): 2.5 min and 7.1 min (1,296-point k-mesh for the non-self-consistent bands) on 4 vCPUs (Intel Xeon).", "Together these used 42 vCPU-minutes."]}}